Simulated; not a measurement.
{"formula": "Ba2AuBi3", "space_group": "Pmm2", "property": "Mössbauer parameters", "of": {"nucleus": "197Au"}, "method": {"name": "r²SCAN+rVV10", "program": "dft", "known_error": "Those of linear gold(I) were 11 to 38% too small, and those of square-planar gold(III) up to 1.9 mm/s off, most of all where the measured one is near zero."}, "notes": ["Spin–orbit coupling is left out, which can move the gradients at and beside Au and Bi. In our tests it moved some heavy elements' by next to nothing, and Bi's in Bi₂Se₃ by over half.", "The line was fitted to shifts from −1.47 to +2.45 mm/s, so one outside that range may be further off."], "values": {"sites": {"Au": {"isomer_shift_mm_per_s": null, "quadrupole_splitting_mm_per_s": 2.9, "Vzz_1e21_V_per_m2": 25.3, "asymmetry": 0.7, "Vzz_axis": "along a"}}}, "structure": {"cell": {"a": 4.78, "b": 4.962, "c": 9.15}, "sites": [["Ba", "1a", 0, 0, 0], ["Ba", "1b", 0, 0.5, 0.4922], ["Au", "1c", 0.5, 0, 0.3209], ["Bi", "1c", 0.5, 0, 0.6269], ["Bi", "1d", 0.5, 0.5, 0.1826], ["Bi", "1d", 0.5, 0.5, 0.8361]], "relaxed_in": "r²SCAN+rVV10", "starting_structure": "a calculated one from the Alexandria database"}, "ground_state": {"method": "r²SCAN+rVV10", "program": "dft", "energy_above_hull_meV_per_atom": 98, "magnetic_order": "none"}, "notes_on_the_results": {"notes": ["The parameters are for atoms at rest. Velocities are for the γ ray of 77.3 keV. The splitting has the sign of eQVzz, for the ground level's tabulated quadrupole moment Q of +547 mb (Stone, IAEA, INDC(NDS)-0833, 2021).", "At Au the isomer shift comes out as +3.40 mm/s.", "By Löwdin's projections in the DFT code, Au's d orbitals hold 9.71 electrons, and dxy + dx²−y² − (dxz + dyz)/2 − dz² is −0.07, with z along the axis of Vzz. These counts move charge from anions to cations, so they compare only between sites with like neighbours, and to about 0.03 electron. A positive imbalance makes Vzz more positive, but uneven p orbitals, which aren't counted, often outweigh it.", "The isomer shift is against a source in Pt, from the density at the nucleus by a straight line that is fitted to the measured shifts of 12 sites. It misses those by nearly a fifth of their range, so the shift isn't given as a value."]}, "run_times": {"this_property": ["r²SCAN+rVV10 single point with electric field gradients (6 atoms, 1,872 k-points): 3.5 min on 4 vCPUs (Intel Xeon).", "r²SCAN+rVV10 single point with electric field gradients on a coarser k-mesh as a check (6 atoms, 810 k-points): 39 s on 4 vCPUs (Intel Xeon).", "r²SCAN+rVV10 single point (6 atoms, 392 k-points): 45 s on 4 vCPUs (AMD EPYC).", "Together these used 20 vCPU-minutes."]}}